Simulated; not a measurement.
{"material": "amorphous Y₀.₆Si₀.₄O₁.₇ on SiGe", "family": "amorphous insulators on silicon, germanium and other cubic channels", "design": {"channel": "SiGe", "host": "Y", "guest": "Si", "share": 0.4, "nitrogen": 0}, "what": "one periodic stack of amorphous Y₀.₆Si₀.₄O₁.₇ and SiGe(001), with two interfaces", "formula": "Y28Ge44O96Si63", "method": "A stack is periodic, with two abrupt interfaces on SiGe(001), and has no native oxide, interlayer, hydrogen or fixed charge. The insulator has just enough extra anions to take the electrons of the faces' cut bonds. The channel is an unstrained, ordered cell of eight atoms, and not a random alloy. The insulator was melted and quenched between the faces by the learned potential PET-MAD, with every mass set to 25 u, under restraints that keep the channel whole, its back bonds free of anions, the anions apart and the film unpolarised. Then r²SCAN relaxed it for up to about eight steps at one k-point, with the channel's inner planes held, and lined up the two sides by the potentials at their atoms. The insulator's edges are medians over 6 cells of the glass alone, which PET-MAD quenched and r²SCAN relaxed. They are from PBE0 with 1/ε∞ of exact exchange, in one snapshot of PET-MAD's zero-point and 300 K vibrations. The channel's edges are HSE06's at r²SCAN's lattice, with the valence edge raised as spin–orbit coupling raises r²SCAN's. The code is our DFT code, but for the channel's lattice and spin–orbit shift and the glass's ε∞, which are VASP's.", "check_against_measurements": {"summary": "This method failed its check, against internal photoemission from one group on 12 channels and photoemission from seven groups on silicon. Between channels, a change in the insulator's conduction edge over the channel's valence edge was 0.68 eV off (root mean square), where 0.5 was allowed and predicting no change gives 0.70. A change of insulator was 0.69 eV off for electrons, against 0.64, and 0.87 for holes, against 0.92. Without silica, both were about twice as far off as predicting no change. Against internal photoemission, the conduction edges of insulators other than silica lay 0.5 eV too low on silicon, on average, and 0.5 eV too high on germanium. Barriers for holes were 0.7 eV too high on average, and Al₂O₃'s and HfO₂'s on silicon 0.9 to 2.3 eV too high. Nine of the alloy channels weren't compared, SiGe among them. The channel's gap, which the barrier for electrons subtracts, is unchecked, as are the density, the permittivity and the bonds.", "properties": {}}, "caveats": ["The potential feels no long-range field, and it sets where the ions near the interface end up, and so the interface's dipole. Melting eight pairs again in r²SCAN moved their mean barriers by up to 0.7 eV, and the standard errors leave that out.", "A stack has a gap if r²SCAN gives it over 0.3 eV at its one k-point. The others are averaged in, and the mean is unsound if they are the majority.", "By our own rule, a cell is partly crystallised if its cations' strongest Bragg peak is over half a perfect crystal's. Glassy ones have 0.15 to 0.4 of it, and some lie between.", "The hybrid's gaps of these glasses can miss those of real films by about 2 eV either way. Silica's is 9.9 eV against a measured 8.9 (Afanas'ev and Stesmans, 2000)."], "this_stack": {"electron_barrier_ev": 2.841, "hole_barrier_ev": 3.186, "r2scan_gap_at_one_k_point_ev": 1.123}, "mean_of_all_stacks": {"electron_barrier_ev": 2.466, "hole_barrier_ev": 3.56, "percent_with_a_gap": 90.0}, "partly_crystallised": false, "strongest_bragg_peak_of_the_cations": 0.169, "mean_atom_of_the_channel_faces": {"bonds_to_insulator_anions": 2.0, "bonds_to_insulator_cations": 0.0, "bonds_along_the_face": 0.0, "share_with_under_four_bonds": 0.0}, "largest_force_left_ev_angstrom": 0.06, "quench_ps": 14.1, "structure_from_learned_potential": {"lattice_angstrom": [[11.106, 0.0, 0.0], [0.0, 11.106, 0.0], [0.0, 0.0, 32.444]], "sites_fractional": [["Si", 0.0494, 0.0275, 0.4287], ["Ge", 0.2551, 0.2468, 0.4304], ["Si", 0.0185, 0.5204, 0.4347], ["Ge", 0.2296, 0.7443, 0.4337], ["Si", 0.5281, 0.0265, 0.4265], ["Ge", 0.7457, 0.2229, 0.4237], ["Si", 0.5361, 0.5217, 0.4285], ["Ge", 0.744, 0.7291, 0.425], ["Si", 0.1212, 0.3786, 0.3905], ["Ge", 0.3914, 0.1343, 0.3843], ["Si", 0.1329, 0.8811, 0.3848], ["Ge", 0.3843, 0.6302, 0.3907], ["Si", 0.6327, 0.3793, 0.3853], ["Ge", 0.8931, 0.1127, 0.3844], ["Si", 0.6273, 0.8781, 0.3861], ["Ge", 0.8881, 0.6171, 0.385], ["Si", 0.0061, 0.2534, 0.3439], ["Ge", 0.2561, 0.0064, 0.3427], ["Si", 0.0064, 0.7537, 0.3434], ["Ge", 0.2497, 0.5036, 0.3462], ["Si", 0.5099, 0.2584, 0.3419], ["Ge", 0.752, 0.9985, 0.3422], ["Si", 0.5025, 0.753, 0.3442], ["Ge", 0.7534, 0.5022, 0.3418], ["Si", 0.1223, 0.125, 0.2995], ["Ge", 0.3778, 0.375, 0.2995], ["Si", 0.1223, 0.625, 0.2995], ["Ge", 0.3778, 0.875, 0.2995], ["Si", 0.6223, 0.125, 0.2995], ["Ge", 0.8778, 0.375, 0.2995], ["Si", 0.6223, 0.625, 0.2995], ["Ge", 0.8778, 0.875, 0.2995], ["Si", 0.0027, 0.0, 0.2567], ["Ge", 0.2472, 0.25, 0.2567], ["Si", 0.0027, 0.5, 0.2567], ["Ge", 0.2472, 0.75, 0.2567], ["Si", 0.5027, 0.0, 0.2567], ["Ge", 0.7472, 0.25, 0.2567], ["Si", 0.5027, 0.5, 0.2567], ["Ge", 0.7472, 0.75, 0.2567], ["Si", 0.1223, 0.375, 0.2139], ["Ge", 0.3778, 0.125, 0.2139], ["Si", 0.1223, 0.875, 0.2139], ["Ge", 0.3778, 0.625, 0.2139], ["Si", 0.6223, 0.375, 0.2139], ["Ge", 0.8778, 0.125, 0.2139], ["Si", 0.6223, 0.875, 0.2139], ["Ge", 0.8778, 0.625, 0.2139], ["Si", 0.0027, 0.25, 0.1712], ["Ge", 0.2472, 0.0, 0.1712], ["Si", 0.0027, 0.75, 0.1712], ["Ge", 0.2472, 0.5, 0.1712], ["Si", 0.5027, 0.25, 0.1712], ["Ge", 0.7472, 0.0, 0.1712], ["Si", 0.5027, 0.75, 0.1712], ["Ge", 0.7472, 0.5, 0.1712], ["Si", 0.1223, 0.125, 0.1284], ["Ge", 0.3778, 0.375, 0.1284], ["Si", 0.1223, 0.625, 0.1284], ["Ge", 0.3778, 0.875, 0.1284], ["Si", 0.6223, 0.125, 0.1284], ["Ge", 0.8778, 0.375, 0.1284], ["Si", 0.6223, 0.625, 0.1284], ["Ge", 0.8778, 0.875, 0.1284], ["Si", 0.0042, 0.9998, 0.0858], ["Ge", 0.254, 0.2447, 0.0855], ["Si", 0.0038, 0.5018, 0.0845], ["Ge", 0.2502, 0.7429, 0.0847], ["Si", 0.5097, 0.9971, 0.0835], ["Ge", 0.7476, 0.2493, 0.084], ["Si", 0.5009, 0.5032, 0.0865], ["Ge", 0.7455, 0.7517, 0.085], ["Si", 0.1292, 0.3737, 0.0445], ["Ge", 0.3937, 0.1272, 0.0407], ["Si", 0.1149, 0.8607, 0.0445], ["Ge", 0.3905, 0.6295, 0.0404], ["Si", 0.6172, 0.3798, 0.0441], ["Ge", 0.8945, 0.1373, 0.0422], ["Si", 0.6227, 0.869, 0.0377], ["Ge", 0.8829, 0.635, 0.0428], ["Si", 0.0528, 0.2295, 0.9983], ["Ge", 0.2432, 0.9957, 0.0092], ["Si", 0.9761, 0.7728, 0.9947], ["Ge", 0.2661, 0.486, 0.0019], ["Si", 0.4856, 0.2825, 0.9975], ["Ge", 0.7811, 0.9887, 0.0042], ["Si", 0.5274, 0.7209, 0.9907], ["Ge", 0.7382, 0.5195, 0.005], ["O", 0.7348, 0.0713, 0.9604], ["Y", 0.2601, 0.3704, 0.7238], ["Y", 0.8885, 0.0207, 0.5776], ["O", 0.8001, 0.0801, 0.5156], ["O", 0.5051, 0.5209, 0.6126], ["Y", 0.985, 0.2021, 0.8928], ["Si", 0.2363, 0.8754, 0.7165], ["Si", 0.486, 0.7433, 0.82], ["O", 0.3477, 0.78, 0.8281], ["O", 0.9674, 0.4995, 0.4809], ["O", 0.2234, 0.332, 0.7893], ["O", 0.9073, 0.0939, 0.6943], ["O", 0.8305, 0.8944, 0.718], ["O", 0.3988, 0.2227, 0.7115], ["O", 0.7248, 0.5019, 0.8907], ["Y", 0.2631, 0.3494, 0.9139], ["O", 0.6899, 0.0215, 0.665], ["Si", 0.947, 0.73, 0.8072], ["Y", 0.7185, 0.9828, 0.8551], ["O", 0.1169, 0.027, 0.8974], ["O", 0.4057, 0.4728, 0.7596], ["O", 0.4999, 0.6272, 0.8516], ["Si", 0.439, 0.9128, 0.5083], ["O", 0.55, 0.7796, 0.6955], ["Y", 0.2867, 0.6699, 0.539], ["Y", 0.6738, 0.7748, 0.5228], ["O", 0.7804, 0.2713, 0.9168], ["O", 0.3193, 0.9635, 0.6861], ["O", 0.4868, 0.074, 0.6322], ["Y", 0.9683, 0.8728, 0.9004], ["O", 0.0696, 0.1333, 0.796], ["O", 0.7765, 0.0375, 0.7893], ["Si", 0.6526, 0.0985, 0.7717], ["O", 0.9495, 0.4188, 0.8959], ["O", 0.2667, 0.7334, 0.7091], ["Y", 0.7213, 0.6718, 0.8591], ["O", 0.5703, 0.2458, 0.9585], ["O", 0.072, 0.3843, 0.6233], ["O", 0.1583, 0.2317, 0.6879], ["O", 0.4779, 0.4361, 0.4628], ["O", 0.1511, 0.7777, 0.8831], ["Si", 0.1251, 0.5145, 0.6385], ["Y", 0.6948, 0.4387, 0.5752], ["Y", 0.8534, 0.7033, 0.6145], ["O", 0.6362, 0.626, 0.9818], ["O", 0.885, 0.045, 0.88], ["O", 0.2931, 0.1166, 0.8156], ["O", 0.0028, 0.8701, 0.8123], ["O", 0.3391, 0.9559, 0.8828], ["O", 0.0501, 0.4007, 0.5491], ["O", 0.9935, 0.1963, 0.5308], ["Y", 0.0698, 0.5873, 0.8995], ["O", 0.0564, 0.9451, 0.5527], ["O", 0.1174, 0.6259, 0.4352], ["O", 0.8468, 0.6554, 0.6886], ["O", 0.0242, 0.6621, 0.7727], ["O", 0.8799, 0.9091, 0.6369], ["O", 0.4462, 0.7679, 0.5101], ["O", 0.6899, 0.0989, 0.5898], ["Y", 0.3701, 0.4703, 0.825], ["O", 0.3076, 0.2811, 0.482], ["Y", 0.4936, 0.8765, 0.645], ["O", 0.5527, 0.1096, 0.8093], ["O", 0.6407, 0.5261, 0.7043], ["Si", 0.6263, 0.1232, 0.6339], ["O", 0.8222, 0.4549, 0.9647], ["O", 0.5038, 0.311, 0.5308], ["O", 0.1341, 0.11, 0.0003], ["O", 0.6236, 0.125, 0.4484], ["Y", 0.2025, 0.9156, 0.83], ["O", 0.6047, 0.6078, 0.552], ["O", 0.3122, 0.1548, 0.9221], ["O", 0.575, 0.9494, 0.5245], ["O", 0.8598, 0.5507, 0.5545], ["O", 0.4551, 0.7501, 0.9499], ["O", 0.8491, 0.4097, 0.6951], ["Y", 0.5711, 0.3367, 0.7052], ["Y", 0.3996, 0.071, 0.7533], ["Y", 0.4446, 0.6256, 0.7177], ["O", 0.3752, 0.3163, 0.6192], ["O", 0.6625, 0.2225, 0.7476], ["Y", 0.1654, 0.0779, 0.5236], ["O", 0.2494, 0.536, 0.8746], ["O", 0.6402, 0.2616, 0.6475], ["Y", 0.6137, 0.1436, 0.5296], ["O", 0.6163, 0.1126, 0.8938], ["O", 0.2594, 0.5326, 0.6166], ["O", 0.2098, 0.7857, 0.4858], ["O", 0.8384, 0.8208, 0.5566], ["O", 0.6356, 0.7517, 0.6124], ["Si", 0.8292, 0.979, 0.6772], ["O", 0.8911, 0.888, 0.9793], ["O", 0.0584, 0.2707, 0.951], ["O", 0.0765, 0.6378, 0.5365], ["O", 0.632, 0.6218, 0.4464], ["O", 0.0126, 0.7168, 0.9507], ["O", 0.8495, 0.2637, 0.4635], ["O", 0.1519, 0.1258, 0.4464], ["Si", 0.2525, 0.0224, 0.9171], ["O", 0.0103, 0.9681, 0.4708], ["O", 0.2596, 0.9389, 0.9582], ["O", 0.1482, 0.2638, 0.8613], ["Si", 0.0522, 0.2827, 0.5806], ["Y", 0.9697, 0.2728, 0.6718], ["O", 0.4058, 0.3301, 0.8678], ["Si", 0.7738, 0.5278, 0.682], ["O", 0.9445, 0.2103, 0.6068], ["Si", 0.1784, 0.2148, 0.8147], ["O", 0.1725, 0.1954, 0.5816], ["O", 0.4129, 0.734, 0.5952], ["Y", 0.0434, 0.6813, 0.7074], ["O", 0.5909, 0.8372, 0.8329], ["Si", 0.8599, 0.2132, 0.5109], ["Si", 0.815, 0.4202, 0.9159], ["O", 0.0891, 0.8849, 0.7142], ["Y", 0.9638, 0.0057, 0.7576], ["O", 0.44, 0.9619, 0.4596], ["Si", 0.4047, 0.3812, 0.5032], ["O", 0.8018, 0.7369, 0.7965], ["O", 0.1359, 0.5019, 0.6891], ["O", 0.3964, 0.4646, 0.6796], ["O", 0.3386, 0.988, 0.5324], ["O", 0.2688, 0.9256, 0.763], ["Y", 0.9926, 0.8092, 0.5097], ["O", 0.7653, 0.2971, 0.5366], ["O", 0.374, 0.3666, 0.9795], ["Y", 0.2977, 0.1612, 0.6465], ["O", 0.7591, 0.5266, 0.6309], ["Y", 0.6729, 0.8142, 0.7472], ["Y", 0.3357, 0.7241, 0.8961], ["Si", 0.6766, 0.1761, 0.9332], ["O", 0.3363, 0.4926, 0.5241], ["O", 0.0414, 0.6329, 0.6326], ["Si", 0.9875, 0.5212, 0.5319], ["O", 0.942, 0.6704, 0.854], ["O", 0.8071, 0.7742, 0.4726], ["O", 0.207, 0.5191, 0.9529], ["O", 0.5818, 0.994, 0.7444], ["Y", 0.4393, 0.141, 0.8646], ["Si", 0.3811, 0.4544, 0.6299], ["O", 0.7797, 0.827, 0.8899], ["O", 0.5182, 0.705, 0.7739], ["Si", 0.5373, 0.6567, 0.5938]]}, "structure_after_r2scan": {"lattice_angstrom": [[11.106, 0.0, 0.0], [0.0, 11.106, 0.0], [0.0, 0.0, 32.444]], "sites_fractional": [["Si", 0.0352, 0.0286, 0.4287], ["Ge", 0.244, 0.2444, 0.4295], ["Si", 0.0097, 0.5191, 0.4331], ["Ge", 0.2125, 0.743, 0.4329], ["Si", 0.5157, 0.0261, 0.4253], ["Ge", 0.7298, 0.2237, 0.4229], ["Si", 0.525, 0.5252, 0.4286], ["Ge", 0.7325, 0.7323, 0.4242], ["Si", 0.1127, 0.3759, 0.3901], ["Ge", 0.3814, 0.135, 0.3835], ["Si", 0.1208, 0.8816, 0.3851], ["Ge", 0.3748, 0.6347, 0.3913], ["Si", 0.6229, 0.3818, 0.3857], ["Ge", 0.8819, 0.1174, 0.3846], ["Si", 0.6193, 0.8786, 0.3855], ["Ge", 0.8802, 0.6218, 0.3853], ["Si", 0.002, 0.2506, 0.3431], ["Ge", 0.2507, 0.002, 0.3424], ["Si", 0.0018, 0.7524, 0.3426], ["Ge", 0.2459, 0.5015, 0.3463], ["Si", 0.5057, 0.2567, 0.3415], ["Ge", 0.7489, 0.9962, 0.3419], ["Si", 0.4981, 0.7509, 0.3436], ["Ge", 0.7503, 0.4994, 0.3419], ["Si", 0.1223, 0.125, 0.2995], ["Ge", 0.3778, 0.375, 0.2995], ["Si", 0.1223, 0.625, 0.2995], ["Ge", 0.3778, 0.875, 0.2995], ["Si", 0.6223, 0.125, 0.2995], ["Ge", 0.8778, 0.375, 0.2995], ["Si", 0.6223, 0.625, 0.2995], ["Ge", 0.8778, 0.875, 0.2995], ["Si", 0.0027, 0.0, 0.2567], ["Ge", 0.2472, 0.25, 0.2567], ["Si", 0.0027, 0.5, 0.2567], ["Ge", 0.2472, 0.75, 0.2567], ["Si", 0.5027, 0.0, 0.2567], ["Ge", 0.7472, 0.25, 0.2567], ["Si", 0.5027, 0.5, 0.2567], ["Ge", 0.7472, 0.75, 0.2567], ["Si", 0.1223, 0.375, 0.2139], ["Ge", 0.3778, 0.125, 0.2139], ["Si", 0.1223, 0.875, 0.2139], ["Ge", 0.3778, 0.625, 0.2139], ["Si", 0.6223, 0.375, 0.2139], ["Ge", 0.8778, 0.125, 0.2139], ["Si", 0.6223, 0.875, 0.2139], ["Ge", 0.8778, 0.625, 0.2139], ["Si", 0.0027, 0.25, 0.1712], ["Ge", 0.2472, 0.0, 0.1712], ["Si", 0.0027, 0.75, 0.1712], ["Ge", 0.2472, 0.5, 0.1712], ["Si", 0.5027, 0.25, 0.1712], ["Ge", 0.7472, 0.0, 0.1712], ["Si", 0.5027, 0.75, 0.1712], ["Ge", 0.7472, 0.5, 0.1712], ["Si", 0.1223, 0.125, 0.1284], ["Ge", 0.3778, 0.375, 0.1284], ["Si", 0.1223, 0.625, 0.1284], ["Ge", 0.3778, 0.875, 0.1284], ["Si", 0.6223, 0.125, 0.1284], ["Ge", 0.8778, 0.375, 0.1284], ["Si", 0.6223, 0.625, 0.1284], ["Ge", 0.8778, 0.875, 0.1284], ["Si", 0.0015, 0.001, 0.0855], ["Ge", 0.2515, 0.2467, 0.0854], ["Si", 0.0024, 0.5016, 0.0846], ["Ge", 0.2479, 0.7442, 0.0848], ["Si", 0.5079, 0.9968, 0.0836], ["Ge", 0.7461, 0.2499, 0.0841], ["Si", 0.499, 0.5036, 0.0866], ["Ge", 0.7431, 0.7515, 0.0849], ["Si", 0.1255, 0.3744, 0.0432], ["Ge", 0.3872, 0.1241, 0.0411], ["Si", 0.1097, 0.8587, 0.0442], ["Ge", 0.3848, 0.6275, 0.0401], ["Si", 0.6115, 0.3769, 0.044], ["Ge", 0.8879, 0.1356, 0.0408], ["Si", 0.616, 0.865, 0.0369], ["Ge", 0.8762, 0.6289, 0.0426], ["Si", 0.0475, 0.2282, 0.9983], ["Ge", 0.2364, 0.9943, 0.0099], ["Si", 0.9684, 0.7673, 0.9956], ["Ge", 0.2639, 0.4851, 0.0003], ["Si", 0.4767, 0.278, 0.9986], ["Ge", 0.7732, 0.984, 0.0049], ["Si", 0.5179, 0.7156, 0.9896], ["Ge", 0.7295, 0.5152, 0.0043], ["O", 0.7258, 0.0598, 0.9597], ["Y", 0.2178, 0.3556, 0.7219], ["Y", 0.8549, 0.0136, 0.5788], ["O", 0.7737, 0.0767, 0.517], ["O", 0.4657, 0.5184, 0.6109], ["Y", 0.9672, 0.1881, 0.8937], ["Si", 0.204, 0.8619, 0.7161], ["Si", 0.4635, 0.7217, 0.821], ["O", 0.3255, 0.7629, 0.8288], ["O", 0.9462, 0.5022, 0.4779], ["O", 0.1876, 0.3222, 0.788], ["O", 0.8693, 0.0865, 0.6935], ["O", 0.8002, 0.8839, 0.718], ["O", 0.3525, 0.2085, 0.7081], ["O", 0.7031, 0.487, 0.8911], ["Y", 0.2439, 0.3383, 0.9134], ["O", 0.6517, 0.0068, 0.6656], ["Si", 0.9187, 0.7169, 0.8058], ["Y", 0.6946, 0.966, 0.8555], ["O", 0.0896, 0.0192, 0.9064], ["O", 0.3842, 0.4444, 0.7566], ["O", 0.4666, 0.599, 0.8501], ["Si", 0.4159, 0.9133, 0.5067], ["O", 0.5068, 0.7573, 0.6916], ["Y", 0.256, 0.6674, 0.5361], ["Y", 0.6455, 0.768, 0.5202], ["O", 0.764, 0.2594, 0.9175], ["O", 0.2876, 0.947, 0.685], ["O", 0.4504, 0.0641, 0.6317], ["Y", 0.948, 0.8652, 0.9023], ["O", 0.0525, 0.1115, 0.7956], ["O", 0.7566, 0.0349, 0.7889], ["Si", 0.6203, 0.0618, 0.7733], ["O", 0.9303, 0.4049, 0.8944], ["O", 0.2279, 0.7183, 0.7091], ["Y", 0.701, 0.6587, 0.8604], ["O", 0.5596, 0.2352, 0.9601], ["O", 0.0341, 0.3782, 0.6215], ["O", 0.1175, 0.2239, 0.6847], ["O", 0.4695, 0.4425, 0.4643], ["O", 0.1302, 0.7638, 0.8824], ["Si", 0.0868, 0.5073, 0.6374], ["Y", 0.6589, 0.4369, 0.5704], ["Y", 0.814, 0.6993, 0.613], ["O", 0.6301, 0.6239, 0.9812], ["O", 0.864, 0.0336, 0.8785], ["O", 0.2807, 0.1112, 0.8104], ["O", 0.9798, 0.8539, 0.8106], ["O", 0.3059, 0.9539, 0.8807], ["O", 0.0121, 0.4004, 0.5482], ["O", 0.9684, 0.1961, 0.5301], ["Y", 0.0446, 0.5772, 0.8976], ["O", 0.0261, 0.9435, 0.5539], ["O", 0.1261, 0.6051, 0.4363], ["O", 0.7965, 0.652, 0.6889], ["O", 0.9886, 0.6466, 0.7699], ["O", 0.8436, 0.9003, 0.6371], ["O", 0.4176, 0.7683, 0.5074], ["O", 0.6564, 0.1003, 0.592], ["Y", 0.3406, 0.4506, 0.8226], ["O", 0.3018, 0.2806, 0.4801], ["Y", 0.4535, 0.8663, 0.6434], ["O", 0.5372, 0.0619, 0.8153], ["O", 0.6047, 0.5156, 0.7047], ["Si", 0.589, 0.1146, 0.6363], ["O", 0.812, 0.4496, 0.9635], ["O", 0.4891, 0.3197, 0.5322], ["O", 0.1284, 0.1086, 0.9994], ["O", 0.6095, 0.1252, 0.4474], ["Y", 0.1821, 0.8969, 0.8283], ["O", 0.5675, 0.6047, 0.5495], ["O", 0.2948, 0.147, 0.9232], ["O", 0.5512, 0.9456, 0.5246], ["O", 0.8235, 0.552, 0.5496], ["O", 0.4432, 0.7359, 0.9483], ["O", 0.8186, 0.4076, 0.6938], ["Y", 0.5207, 0.3281, 0.7102], ["Y", 0.3794, 0.0535, 0.7485], ["Y", 0.4027, 0.6139, 0.7183], ["O", 0.3396, 0.3113, 0.6169], ["O", 0.5815, 0.1835, 0.7497], ["Y", 0.1361, 0.0731, 0.5231], ["O", 0.2178, 0.5166, 0.8719], ["O", 0.5994, 0.2476, 0.6546], ["Y", 0.5873, 0.1411, 0.5311], ["O", 0.5953, 0.0997, 0.8952], ["O", 0.2209, 0.5267, 0.6157], ["O", 0.1808, 0.7859, 0.4844], ["O", 0.8063, 0.8178, 0.5561], ["O", 0.5995, 0.7459, 0.6101], ["Si", 0.7929, 0.9699, 0.6777], ["O", 0.8843, 0.8832, 0.9802], ["O", 0.0509, 0.2704, 0.9508], ["O", 0.0448, 0.6373, 0.5355], ["O", 0.6212, 0.6254, 0.4468], ["O", 0.999, 0.7069, 0.9517], ["O", 0.8313, 0.2581, 0.4637], ["O", 0.1404, 0.1247, 0.4462], ["Si", 0.2316, 0.0157, 0.919], ["O", 0.9944, 0.9736, 0.4718], ["O", 0.2566, 0.9331, 0.9596], ["O", 0.1312, 0.2405, 0.8606], ["Si", 0.018, 0.2781, 0.5784], ["Y", 0.9301, 0.2644, 0.6697], ["O", 0.3826, 0.3162, 0.8662], ["Si", 0.7339, 0.5179, 0.68], ["O", 0.9108, 0.2032, 0.6047], ["Si", 0.1586, 0.1989, 0.8129], ["O", 0.1403, 0.193, 0.5805], ["O", 0.3765, 0.7309, 0.5924], ["Y", 0.0057, 0.6735, 0.7055], ["O", 0.5656, 0.8072, 0.8407], ["Si", 0.8342, 0.209, 0.5108], ["Si", 0.7973, 0.4077, 0.9154], ["O", 0.0573, 0.8745, 0.7139], ["Y", 0.9348, 0.9935, 0.7581], ["O", 0.4255, 0.9644, 0.4584], ["Si", 0.3902, 0.3848, 0.5026], ["O", 0.7731, 0.7267, 0.7959], ["O", 0.0982, 0.4941, 0.6879], ["O", 0.3562, 0.4562, 0.6784], ["O", 0.3145, 0.9903, 0.5297], ["O", 0.2447, 0.91, 0.7618], ["Y", 0.9645, 0.8112, 0.5097], ["O", 0.7388, 0.293, 0.5358], ["O", 0.3664, 0.3611, 0.9795], ["Y", 0.2616, 0.1559, 0.6438], ["O", 0.7217, 0.5187, 0.6289], ["Y", 0.6547, 0.7647, 0.7373], ["Y", 0.3138, 0.6956, 0.8969], ["Si", 0.6607, 0.1632, 0.9334], ["O", 0.3129, 0.4916, 0.5224], ["O", 0.9998, 0.6243, 0.6323], ["Si", 0.9552, 0.5215, 0.5295], ["O", 0.9177, 0.6538, 0.8519], ["O", 0.7889, 0.7794, 0.4725], ["O", 0.2139, 0.5242, 0.9501], ["O", 0.5591, 0.9505, 0.7474], ["Y", 0.4169, 0.1255, 0.8642], ["Si", 0.3436, 0.4492, 0.6285], ["O", 0.7638, 0.8127, 0.8913], ["O", 0.495, 0.6882, 0.7739], ["Si", 0.5002, 0.652, 0.5915]]}, "definitions": "The barrier for holes is the channel's valence edge less the insulator's, and that for electrons is the insulator's conduction edge less the channel's. By our own rule, the glass's valence edge passes over one filled level for every 20 anions, which in oxides usually puts it 0.2 to 0.7 eV under the highest, and with nitrogen can put it further. Its conduction edge passes over up to as many empty levels that are spread over fewer than ten atoms.", "run_times": ["r²SCAN and HSE06 on the channel's crystal in our DFT code (8 atoms): 40 s on 16 vCPUs (AMD EPYC).", "melt, quench and vibrations of the glass with PET-MAD, 6 runs (108 atoms): 786 to 2,354 s each on 4 vCPUs (AMD EPYC, Intel Xeon).", "r²SCAN relaxation of the glass in our DFT code, 6 runs (108 atoms): 112 to 362 s each on 16 vCPUs (AMD EPYC, Intel Xeon).", "levels of the glass in our DFT code, once with HSE06 and twice with dielectric-dependent PBE0, 6 runs (108 atoms): 221 to 355 s each on 16 vCPUs (AMD EPYC, Intel Xeon).", "melt and quench of the insulator on the channel with PET-MAD, 10 runs (231 atoms): 892 to 1,309 s each on 16 vCPUs (AMD EPYC).", "r²SCAN relaxation of the stack in our DFT code, 10 runs (231 atoms): 173 to 556 s each on 16 vCPUs (AMD EPYC, Intel Xeon)."]}